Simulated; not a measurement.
{"formula": "Y5Sn2Sb2", "space_group": "Cmce", "property": "electric field gradients and quadrupole couplings", "method": {"name": "r²SCAN+rVV10", "program": "dft", "known_error": "In our tests on 74 crystals, none a known magnet or with a U, 83 quadrupole couplings lay typically 10% from the measured ones, but small ones can be far off, and in four salts with nearly degenerate d orbitals Fe's Mössbauer splittings were mostly 1.6 to 3 times too large."}, "notes": ["The gradients are for atoms at rest. Vzz is the tensor's principal value of largest size. A coupling is the size of eQVzz/h, for the isotope's tabulated quadrupole moment Q (Stone, IAEA, INDC(NDS)-0833, 2021). A site's number counts its element's sites in the structure's order.", "Spin–orbit coupling is left out, which can move the gradients at and beside Sn and Sb. In our tests it moved some heavy elements' by next to nothing, and Bi's in Bi₂Se₃ by over half.", "The gradients are those of the magnetic state, whose order, uneven filling of the orbitals or slight distortion can give a site a gradient or an asymmetry that the structure's symmetry forbids. Where it makes a site's atoms differ, the largest is given. An NQR line leaves out the hyperfine field of that order, which would split it."], "caution": "Some of these results are doubtful; see the notes after them.", "values": {"sites": {"Y1": {"Vzz_1e21_V_per_m2": 3.83, "asymmetry": 0.05}, "Y2": {"Vzz_1e21_V_per_m2": -2.78, "asymmetry": 0.75}, "Sn": {"Vzz_1e21_V_per_m2": 10.6, "asymmetry": 0.14}, "Sb": {"Vzz_1e21_V_per_m2": -4.32, "asymmetry": 0.52, "Vzz_axis": "along a (towards a neighbouring Y)", "isotope": "121Sb", "quadrupole_coupling_size_MHz": 56.7, "highest_NQR_line_MHz": 16.2}}}, "structure": {"cell": {"a": 15.334, "b": 8.117, "c": 8.142}, "sites": [["Y", "4a", 0, 0, 0], ["Y", "16g", 0.1353, 0.1658, 0.3362], ["Sn", "8f", 0, 0.1366, 0.6363], ["Sb", "8d", 0.2027, 0, 0]], "relaxed_in": "r²SCAN+rVV10", "starting_structure": "a calculated one from the Alexandria database"}, "ground_state": {"method": "r²SCAN+rVV10", "program": "dft", "energy_above_hull_meV_per_atom": 11, "magnetic_order": "ferromagnetic"}, "notes_on_the_results": {"notes": ["By Löwdin's projections, Sb's p orbital along the axis of Vzz holds 1.33 electrons, and the two across it 1.32 each on average. These counts move charge from anions to cations, so they compare only between sites with like neighbours, and to about 0.03 electron. In our tests an imbalance of under 0.2 electron followed the gradient poorly.", "At Y1, Y2 and Sn, a coarser mesh of k-points may change the gradient by up to a quarter, or by 0.04 × 10²¹ V/m² where it is small.", "The remaining notes are on the crystal's structure and ground state.", "DFT often gives a metal weak moments that the real one lacks, so this one's may not be real."]}, "run_times": {"this_property": ["r²SCAN+rVV10 single point with electric field gradients, 2 runs (18 atoms, spin-polarised): 70 s (200 k-points) and 2.4 min (448 k-points) on 16 vCPUs (AMD EPYC).", "r²SCAN+rVV10 single point (18 atoms, 200 k-points, spin-polarised): 1.7 min on 16 vCPUs (AMD EPYC).", "Together these used 83 vCPU-minutes."]}}